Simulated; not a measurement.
{"formula": "Ba2Co(SeO3)2Cl2", "space_group": "Pnnm", "property": "relaxed structure and formation energy", "method": {"name": "r²SCAN+U (U = 2.3 eV on Co)", "program": "dft", "known_error": "On oxides and halides with a U in our tests, it missed measured formation enthalpies by 0.03 eV per atom and volumes by 1% on average. Its competing phases and elements may have used one too. Put on one zero, their energies agreed within 0.13 meV per atom in nine of ten, but about one magnetic run in fifty ended in another state."}, "notes": ["A learned potential took the relaxation's first steps, and DFT finished it. No distortion of lower symmetry was looked for, except any that an order of spins or orbitals brings, so the crystal may be unstable against one.", "The hull is built from a list of measured and predicted phases of these elements, in the same method. Most of those were relaxed by a learned potential and then loosely by DFT, which in a few left the potential's cell as it was.", "The energies of the metals with a U, and of O₂, F₂ and Cl₂, each have a shift that is fitted to measured formation enthalpies.", "A label such as O1 counts that element's sites, in the structure's order.", "Our list of phases has no other structure of this formula, so none was compared.", "Its gap is called direct or indirect in the zone of the magnetic cell, which is twice as large as the crystal's primitive cell and folds its bands.", "In our tests on oxides, the gap in r²SCAN with a U missed measured ones by 0.5 eV on average, and was about as often too wide as too narrow.", "r²SCAN+U can choose the wrong magnetic order, or give one to a crystal that really has none."], "caution": "Some of these results are doubtful; see the notes after them.", "values": {"formation_energy_eV_per_atom": -1.962, "energy_above_hull_meV_per_atom": 0, "band_gap_eV": 3.73, "gap_is_direct": false, "least_direct_gap_eV": 3.75, "density_g_per_cm3": 4.71, "volume_Å3_per_atom": 17.86, "magnetic_order": "antiferromagnetic", "kind_of_order_is_decided_in_this_method": true, "net_moment_μB_per_formula_unit": 0.0, "dimensions_of_bonding": 3, "is_polar": false, "nearest_neighbours_Å": {"Se–O": 1.68, "Co–O": 2.08, "Co–Cl": 2.54, "Ba–O": 2.72}, "neighbours": {"Ba": "7 O at 2.72 to 3.05 Å and 3 Cl (2 at 3.25 and 1 at 3.33 Å)", "Co": "4 O at 2.08 Å and 2 Cl at 2.54 Å [CoO₄Cl₂ octahedron, angles 85 to 95°]", "Se": "3 O (1 at 1.68 and 2 at 1.72 Å) [SeO₃ trigonal pyramid]", "Cl": "1 Co at 2.54 Å and 3 Ba (2 at 3.25 and 1 at 3.33 Å)", "O1": "1 Se at 1.68 Å and 3 Ba (1 at 2.72 and 2 at 3.05 Å)", "O2": "1 Se at 1.72 Å, 1 Co at 2.08 Å (Se–O–Co 122°) and 2 Ba at 2.81 and 2.88 Å"}, "shortest_distances_of_other_pairs_Å": {"Ba–Se": 3.68, "Ba–Co": 3.97}, "lowest_mixture_of_other_formulas": [{"formula": "BaCo(SeO3)2", "space_group": "Pnma", "share_of_atoms": 0.769, "formation_energy_eV_per_atom": -1.64, "structure_is_from": "the Materials Project"}, {"formula": "BaCl2", "space_group": "Fm-3m", "share_of_atoms": 0.231, "formation_energy_eV_per_atom": -2.935, "structure_is_from": "the Materials Project"}], "energy_above_that_mixture_meV_per_atom": -23}, "measured": ["Measured at an unlisted temperature: a = 6.764 Å, b = 12.645 Å and c = 5.387 Å (Johnston and Harrison, Acta Crystallographica E, 2002; COD 2201017). The relaxed volume is 0.8% larger. In the measured cell, the relaxed fractional coordinates put every atom within 0.02 Å of its measured place.", "Measured: volume 17.72 Å³/atom (293 K, diffraction)."], "structure": {"cell": {"a": 6.781, "b": 12.687, "c": 5.398}, "sites": [["Ba", "4g", 0.2981, 0.269, 0], ["Co", "2a", 0, 0, 0], ["Se", "4g", 0.2459, 0.5728, 0], ["Cl", "4g", 0.3218, 0.897, 0], ["O", "4g", 0.0881, 0.6745, 0], ["O", "8h", 0.1005, 0.1086, 0.2599]], "relaxed_in": "r²SCAN+U (U = 2.3 eV on Co)", "before_relaxation": {"source": "a measured one from the Crystallography Open Database", "space_group": "Pnnm", "cell": {"a": 6.764, "b": 12.645, "c": 5.387}, "sites": [["Ba", "4g", 0.299, 0.2691, 0], ["Co", "2a", 0, 0, 0], ["Se", "4g", 0.2452, 0.5726, 0], ["Cl", "4g", 0.3234, 0.8968, 0], ["O", "4g", 0.0864, 0.6752, 0], ["O", "8h", 0.1015, 0.1079, 0.2608]]}}, "notes_on_the_results": {"notes": ["Through its 3 Cl and 7 O, Ba shares faces with 4 Ba, edges with 2 Ba, 3 Co and 3 Se, and corners with 1 Co and 1 Se. Through its 2 Cl and 4 O, Co shares edges with 6 Ba, and corners with 2 Ba and 4 Se. Through its 3 O, Se shares edges with 3 Ba, and corners with 1 Ba and 2 Co.", "The formation energy is relative to bcc Ba, Co's fitted energy, trigonal Se, Cl₂'s fitted energy and O₂'s fitted energy.", "The BaCl₂ in the mixture lies 4 meV per atom below its usual form, which is in space group Pnma (COD 1528836).", "The relaxed crystal is itself among the listed phases, one from the Materials Project, and the Materials Project or the COD lists a sample in its space group.", "Occupations of the d shells' natural orbitals, out of 1 for each spin, with U = 2.3 eV on Co: Co, majority 1.00 × 3, 0.99 × 2 and minority 0.99 × 2, 0.13, 0.09, 0.04.", "The electrons with a U may settle in several states, and this is the lowest that a search found in this cell."]}, "run_times": {"relaxation_and_ground_state": ["The learned potential PET-OMat, first guess at the structure, which DFT may not use (26 atoms): 12 s on 4 vCPUs (AMD EPYC).", "r²SCAN+U single point, 7 runs (26 atoms): from 23 s (24 k-points, light settings) to 56 s (24 k-points, spin-polarised) on 4 vCPUs (AMD EPYC), summing to 4.7 min.", "r²SCAN+U single point, 12 runs (spin-polarised): from 11 s (26 atoms, 36 k-points, light settings) to 79 s (52 atoms, 48 k-points) on 16 vCPUs (AMD EPYC), summing to 6.9 min.", "r²SCAN+U search for the lowest filling of the orbitals, 2 runs (spin-polarised, light settings): 1.8 min (52 atoms, 4 k-points) and 2.9 min (26 atoms, 8 k-points) on 4 vCPUs (AMD EPYC).", "r²SCAN+U relaxation (26 atoms, 24 k-points, spin-polarised, 6 steps): 25 s on 16 vCPUs (AMD EPYC).", "r²SCAN+U single point with band energies, 3 runs (52 atoms, 48 k-points, spin-polarised): from 99 s (bands at 10 k-points) to 2.8 min (bands at 40 k-points) on 16 vCPUs (AMD EPYC), summing to 6.3 min.", "Together these used 4.3 vCPU-hours."]}}